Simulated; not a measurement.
{"formula": "ScZnSb2", "space_group": "Cm", "property": "electric field gradients and quadrupole couplings", "method": {"name": "r²SCAN", "program": "dft", "known_error": "In our tests on 74 crystals, 83 quadrupole couplings of various elements lay typically 10% from the measured ones, and within 25% four times in five, though small ones can be far off."}, "notes": ["The gradients are for atoms at rest. Vzz is the tensor's principal value of largest size. A coupling is the size of eQVzz/h, for the isotope's tabulated quadrupole moment Q (Stone, IAEA, INDC(NDS)-0833, 2021). A site's number counts its element's sites in the structure's order.", "Spin–orbit coupling is left out, which can move the gradients at and beside Sb. In our tests it moved some heavy elements' by next to nothing, and Bi's in Bi₂Se₃ by over half."], "caution": "Some of these results are doubtful; see the notes after them.", "values": {"sites": {"Sc": {"Vzz_1e21_V_per_m2": 0.81, "asymmetry": 0.46, "isotope": "45Sc", "quadrupole_coupling_size_MHz": 4.3, "highest_NQR_line_MHz": 0.901}, "Zn": {"Vzz_1e21_V_per_m2": -3.49, "asymmetry": 0.04, "isotope": "67Zn", "quadrupole_coupling_size_MHz": 10.3, "highest_NQR_line_MHz": 3.09}, "Sb1": {"Vzz_1e21_V_per_m2": 31.9, "asymmetry": 0.53, "Vzz_axis": "at 30° to its shortest bond (to Zn)", "isotope": "121Sb", "quadrupole_coupling_size_MHz": 419, "highest_NQR_line_MHz": 120}, "Sb2": {"Vzz_1e21_V_per_m2": -21.7, "asymmetry": 0.86, "Vzz_axis": "at 74° to its shortest bond (to Zn)", "isotope": "121Sb", "quadrupole_coupling_size_MHz": 285, "highest_NQR_line_MHz": 77.1}}}, "structure": {"cell": {"a": 10.881, "b": 3.919, "c": 4.291, "beta": 99.31}, "sites": [["Sc", "2a", 0, 0, 0], ["Zn", "2a", 0.202, 0, 0.5801], ["Sb", "2a", 0.4457, 0, 0.4761], ["Sb", "2a", 0.7196, 0, 0.0548]], "relaxed_in": "r²SCAN", "starting_structure": "a calculated one from the Alexandria database"}, "ground_state": {"method": "r²SCAN", "program": "dft", "energy_above_hull_meV_per_atom": 160, "magnetic_order": "none"}, "notes_on_the_results": {"notes": ["By Löwdin's projections, Sb1's p orbital along the axis of Vzz holds 1.11 electrons, and the two across it 1.35 each on average; Sb2's p orbital along the axis of Vzz holds 1.39 electrons, and the two across it 1.24 each on average. These counts move charge from anions to cations, so they compare only between sites with like neighbours, and to about 0.03 electron. In our tests such counts followed large changes of a gradient, but not always those of about 10%.", "At Sc and Zn, a coarser mesh of k-points may change the gradient by up to a quarter, or by 0.04 × 10²¹ V/m² where it is small.", "Where the asymmetry is near 1, Vzz's sign and axis say little."]}, "run_times": {"this_property": ["r²SCAN single point with electric field gradients, 2 runs (4 atoms): 25 s (4,800 k-points) and 71 s (11,880 k-points) on 16 vCPUs (AMD EPYC).", "r²SCAN single point (4 atoms, 2,304 k-points): 19 s on 16 vCPUs (Intel Xeon).", "Together these used 31 vCPU-minutes."]}}